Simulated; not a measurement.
{"formula": "NiO", "space_group": "Fm-3m", "property": "the elastic constants, and the bulk, shear and Young's moduli", "method": {"name": "small strains, starting from the crystal as relaxed in revPBE", "program": "our DFT code", "run_in": "revPBE", "as_run": ["Our DFT code strained the relaxed crystal, in revPBE."], "in_general": "The cell is strained slightly along each independent direction, its atoms are relaxed, and the elastic constants are read from the stresses, in the ground state's own method and magnetic order. The moduli are Hill's means for a dense polycrystal at 0 K. They say how a perfect crystal gives at first, and nothing of when it yields or breaks. Our DFT code, VASP or ABINIT gives the forces and stresses, and our own scripts fit the constants to them. Outside our DFT code they also relax the atoms, and they correct VASP's stress for its cutoff."}, "notes": ["Our DFT code strained the relaxed crystal, in revPBE."], "values": {"bulk_modulus_in_GPa": 179, "shear_modulus_in_GPa": 72, "Young's_modulus_in_GPa": 191}, "structure": {"cell": {"a": 4.227}, "sites": [["Ni", "4a", 0, 0, 0], ["O", "4b", 0.5, 0.5, 0.5]], "relaxed_in": "revPBE", "starting_structure": "a measured one from the Crystallography Open Database"}, "notes_on_the_results": {"notes": ["Elastic constants in GPa (atoms relaxed under strains of about 1%, averaged over magnetic domains): C₁₁ = 310, C₁₂ = 113, C₄₄ = 58.5.", "A polycrystal, by Hill's mean: bulk modulus 179 GPa, shear modulus 72.2 GPa, Young's modulus 191 GPa, Poisson's ratio 0.32."]}, "run_times": {"this_calculation": ["Our DFT code, revPBE relaxation in a fixed cell for the elastic constants, 5 runs (4 atoms, 500 k-points, spin-polarised, 1 step): 2 to 14 s each on 4 vCPUs (Intel Xeon), summing to 41 s."]}}